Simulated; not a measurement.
{"formula": "Ti7In3", "space_group": "C2/m", "property": "magnetic moments under pressure", "method": {"name": "r²SCAN, from cells of slightly less and more volume with the shape and atoms relaxed, at 0 K", "program": "dft", "known_error": "In our tests of r²SCAN on three strongly magnetic metals, the net moment's fall with pressure was within 12% of the measured one in two of them, but three times too small in YFe₂, and in 29 crystals whose d ln m/d ln V was 1 or more, another meta-GGA found no magnetic order in half, and typically differed by a factor of two in the rest."}, "notes": ["The remaining notes are on the crystal's structure and ground state.", "r²SCAN can give a metal moments that are too large, or that the real one lacks, and can choose the wrong order."], "values": {"log_moment_slope_with_log_volume": 1.67, "hydrostatic_bulk_modulus_GPa": 102}, "structure": {"cell": {"a": 15.032, "b": 4.185, "c": 5.966, "beta": 99.29}, "sites": [["Ti", "2a", 0, 0, 0], ["Ti", "4i", 0.2023, 0, 0.587], ["Ti", "4i", 0.3994, 0, 0.214], ["Ti", "4i", 0.4105, 0, 0.7195], ["In", "2c", 0, 0, 0.5], ["In", "4i", 0.197, 0, 0.1023]], "relaxed_in": "r²SCAN", "starting_structure": "a calculated one from the Alexandria database"}, "ground_state": {"method": "r²SCAN", "program": "dft", "energy_above_hull_meV_per_atom": 30, "magnetic_order": "antiferromagnetic"}, "notes_on_the_results": {"notes": ["With 2% less and more volume (steps of 0.02 in ln V), and the shape and atoms relaxed, in the same magnetic order, the pressure changes by +2.13 and −1.96 GPa, which is a bulk modulus of 102 GPa. Each 1% of volume changes a by 0.31%, b by 0.35% and c by 0.33%, and the angles too.", "The integral of the spin density's size, which is 0.66 μB per atom, changes by −3.36% when squeezed and by +3.31% when stretched, so d ln m/d ln V is 1.67."]}, "run_times": {"this_property": ["r²SCAN relaxation in a fixed cell, 9 runs (20 atoms, 240 k-points, spin-polarised): from 56 s (2 steps) to 1.9 min (4 steps) on 16 vCPUs (Intel Xeon), summing to 12 min."]}}